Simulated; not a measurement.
{"formula": "Al5Sb3Po3", "space_group": "Pmm2", "property": "refractive index and optical absorption", "method": {"name": "r²SCAN with spin–orbit coupling, by independent particles, with the shift that would give HSE06's gap without the coupling, and without excitons, local fields or phonons", "program": "dft", "known_error": "In our tests it missed 15 measured gaps of compounds of Tl, Pb or Bi by 0.4 eV on average, mostly too low, and eight refractive indices were 4% too high."}, "notes": ["Each transition is smeared by 0.1 eV, which limits how well an onset is placed.", "The remaining notes are on the crystal's structure and ground state.", "Nearly all the compounds of Po from which the hull is built are copies of like elements' compounds, so a missing competing phase is likelier than usual.", "The ground state's two gaps alone don't show whether spin–orbit coupling has inverted the bands.", "Without spin–orbit coupling, the gap in r²SCAN+rVV10 of a compound of Pb, Bi or Po can be far wider than the real one, as it is in PbTe and Bi₂Te₃.", "With spin–orbit coupling a gap in r²SCAN+rVV10 is usually too narrow, unless the bands are inverted, so it needn't be nearer the real one than the gap without."], "caution": "Some of these results are doubtful; see the notes after them.", "values": {"refractive_index_at_long_wavelengths": 3.24, "electronic_permittivity": 10.5, "refractive_index_at_589_nm": 3.86, "refractive_index_at_589_nm_by_polarisation": {"along a": 3.63, "along b": 4.06, "along c": 3.89}, "birefringence_at_long_wavelengths": 0.011, "birefringence_at_589_nm": 0.422, "abbe_number": null, "onset_of_direct_absorption_at_1_per_μm_eV": 0.93, "onset_above_band_gap_eV": 0.34, "onset_of_direct_absorption_at_10_per_μm_eV": 2.14, "direct_absorption_at_589_nm_per_μm": 9.0, "efficiency_of_an_ideal_solar_cell_0.5_μm_thick_by_direct_absorption_percent": 15.3}, "structure": {"cell": {"a": 4.331, "b": 13, "c": 6.187}, "sites": [["Al", "1a", 0, 0, 0], ["Al", "2g", 0, 0.3376, -0.0013], ["Al", "2h", 0.5, 0.1659, 0.5021], ["Sb", "1c", 0.5, 0, 0.2506], ["Sb", "2g", 0, 0.1683, 0.7535], ["Po", "1b", 0, 0.5, 0.7367], ["Po", "2h", 0.5, 0.3483, 0.2797]], "relaxed_in": "r²SCAN+rVV10", "starting_structure": "a guess, made by putting other elements into another crystal's structure, with its cell estimated from like compounds, by learned potentials and a fit to DFT's volumes"}, "ground_state": {"method": "r²SCAN+rVV10", "program": "dft", "energy_above_hull_meV_per_atom": 10, "magnetic_order": "none"}, "notes_on_the_results": {"notes": ["Every transition is moved up by 0.21 eV, which without the coupling would make the least direct gap 0.86 eV, as in HSE06. The coupling narrows r²SCAN's least direct gap by 0.17 eV, to 0.49 eV, which the shift makes 0.69 eV. It narrows r²SCAN's band gap by 0.19 eV, and the same change turns the 0.79 eV in HSE06 into 0.60 eV.", "Some polarisation reaches 1 per μm at 0.77 eV, and at 1.22 eV all of them do, a spread of 0.45 eV. By axis, it is first reached at 0.77 eV along a, 1.22 eV along b and 1.00 eV along c.", "Up to 8 eV, the mean ε₂, smoothed by 0.1 eV, has a peak of 19 at 4.2 eV.", "Light of 589 nm lies above the direct gap, so the index there is the real part of a complex one, which we haven't tested and which can change fast with the wavelength. The mean index rises by 0.2245 from 656 to 486 nm, for an Abbe number of 12.8, which doesn't count, since the crystal absorbs at or near those wavelengths.", "Sunlight (AM1.5G) offers 62.5 mA/cm² above the band gap of 0.60 eV, of which a film 500 nm thick on a mirror, with no reflection at its front, absorbs 51.5 by direct transitions. With only the radiative loss of a perfect absorber with that gap, a film's efficiency would be 15.3%.", "Without the coupling, by the same functional and shift, absorption would reach 1 per μm at 1.33 eV, which is 0.54 eV above its band gap of 0.79 eV; the spread between polarisations would be 0.89 eV; at 589 nm the absorption would be 3.1 per μm and the index 3.64; a film's efficiency would be 17.0%.", "The coupling could be strong enough here to have inverted the bands, which this crystal's symmetry wouldn't show. If it has, this isn't an ordinary insulator's spectrum."]}, "run_times": {"this_property": ["r²SCAN single point, 2 runs (11 atoms): 18 s (24 k-points) and 46 s (120 k-points) on 4 vCPUs (Intel Xeon).", "r²SCAN single point with band energies (11 atoms, 64 k-points, bands at 100 k-points): 31 s on 16 vCPUs (Intel Xeon).", "r²SCAN single point with band energies (11 atoms, 64 k-points, bands at 26 k-points): 51 s on 4 vCPUs (Intel Xeon).", "HSE06 single point with band energies (11 atoms, 64 k-points, bands at 1 k-point): 35 s on 32 vCPUs (Intel Xeon).", "r²SCAN+SOC single point with band energies (11 atoms, 48 k-points, with a search for the band edges over many further k-points): 10 min on 16 vCPUs (Intel Xeon).", "r²SCAN+SOC ground state and band symmetries (11 atoms, 48 k-points): 2.3 min on 16 vCPUs (Intel Xeon).", "r²SCAN+SOC single point with independent-particle optics (11 atoms, 64 k-points, 1,728-point k-mesh for the optics, 122 empty bands): 36 min on 32 vCPUs (Intel Xeon).", "r²SCAN single point with independent-particle optics (11 atoms, 64 k-points, 1,728-point k-mesh for the optics, 61 empty bands): 2.4 min on 16 vCPUs (AMD EPYC).", "r²SCAN single point with independent-particle optics (11 atoms, 96 k-points, 61 empty bands, k·p interpolation between the k-points): 28 min on 4 vCPUs (Intel Xeon).", "Together these used 26 vCPU-hours."]}}